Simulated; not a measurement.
{"material": "amorphous Ta₀.₉Y₀.₁O₂.₄ on monolayer WS₂", "family": "amorphous insulators on monolayer channels", "design": {"channel": "WS2", "host": "Ta", "guest": "Y", "share": 0.1, "nitrogen": 0}, "what": "one periodic stack of amorphous Ta₀.₉Y₀.₁O₂.₄ and monolayer WS₂, with two interfaces", "formula": "Ta29W12Y3H8O81S24", "method": "A stack is periodic, with one perfect trigonal prismatic sheet of 12 formula units between the two faces of a film of the insulator. The film was melted and quenched alone by the learned potential PET-MAD, with every mass set to 25 u, and four hydrogens on each face, which extra anions balance (two H₂O in an oxide). Restraints kept it within 21 Å, the anions apart, and each hydrogen on an anion near its face. That potential, with D3's dispersion, laid the sheet on the film and set the stack's height. Then r²SCAN+rVV10 relaxed its atoms for up to about eight steps at Γ, and r²SCAN at one other k-point lined up the sheet and the film's middle by the potentials at their atoms. The insulator's edges are medians over 6 cells of the glass alone, which PET-MAD quenched and r²SCAN relaxed. They are from PBE0 with 1/ε∞ of exact exchange, in one snapshot of PET-MAD's zero-point and 300 K vibrations. The sheet is cut from the 2H crystal, as r²SCAN+rVV10 relaxes that. Its edges are the free sheet's in HSE06, each moved as spin–orbit coupling moves r²SCAN's. The code is our DFT code, but for the crystal, the spin–orbit shifts and the glass's ε∞, which are VASP's.", "check_against_measurements": {"summary": "This method failed its check, against 20 barriers for holes by photoemission on MoS₂ and WS₂ of one or more layers. A change of insulator was 1.31 eV off (root mean square), where 0.5 was allowed and predicting no change gives 1.28. The values were 1.0 eV off, and the worst, one each of TiO₂ and ZnO, 2.5 eV. Three changes of channel on silica were 0.95 eV off, against 0.57. Six conduction edges by internal photoemission were from 0.4 eV too low to 1.4 eV too high. These figures are from before hydrogen was tethered to the anions in the melt. The channel's gap, which the barrier for electrons subtracts, is unchecked, as are the density, the permittivity and the bonds.", "properties": {}}, "caveats": ["The barriers rest on the dipoles of the film's faces, which the potential and the assumed amount of hydrogen set, and the standard errors leave that out. The potential feels no long-range field, and nothing keeps a film unpolarised. So a stack's barriers are for the film's middle, between faces whose own can differ by 2 eV. An insulator that is grown on a sheet may meet it quite differently, and its screening of the sheet's gap isn't included.", "A stack has a gap if r²SCAN gives it over 0.3 eV at its one k-point. The others are averaged in, and the mean is unsound if they are the majority.", "By our own rule, a cell is partly crystallised if its cations' strongest Bragg peak is over half a perfect crystal's. Glassy ones have 0.15 to 0.4 of it, and some lie between.", "The hybrid's gaps of these glasses can miss those of real films by about 2 eV either way. Silica's is 9.9 eV against a measured 8.9 (Afanas'ev and Stesmans, 2000).", "The quick quench leaves defects in some films, such as molecules of water, or silicon with under four anions."], "this_stack": {"electron_barrier_ev": 0.286, "hole_barrier_ev": 3.191, "r2scan_gap_at_one_k_point_ev": 1.918}, "mean_of_all_stacks": {"electron_barrier_ev": 0.688, "hole_barrier_ev": 2.789, "percent_with_a_gap": 100.0}, "partly_crystallised": false, "strongest_bragg_peak_of_the_cations": 0.277, "closest_pair_across_without_hydrogen": {"atoms": "S–O", "angstrom": 2.91}, "hydrogens_on_no_anion": 0, "oxygens_with_two_or_more_hydrogens": 1, "quench_ps": 14.7, "structure_from_learned_potential": {"lattice_angstrom": [[10.97, 0.0, 0.0], [-5.485, 9.5, 0.0], [0.0, 0.0, 25.58]], "sites_fractional": [["W", 0.1545, 0.6732, 0.0601], ["S", 0.8207, 0.3388, 0.9994], ["S", 0.8214, 0.3406, 0.1214], ["W", 0.3205, 0.0063, 0.0616], ["S", 0.9877, 0.6731, 0.9987], ["S", 0.9874, 0.6739, 0.1196], ["W", 0.1544, 0.1735, 0.0607], ["S", 0.8215, 0.8404, 0.0003], ["S", 0.8223, 0.8399, 0.1216], ["W", 0.3212, 0.5071, 0.0608], ["S", 0.9876, 0.1729, 0.9996], ["S", 0.9879, 0.1738, 0.1217], ["W", 0.4879, 0.84, 0.0609], ["S", 0.1544, 0.5062, 0.9994], ["S", 0.1536, 0.5071, 0.1215], ["W", 0.4877, 0.3405, 0.0614], ["S", 0.156, 0.0075, 0.9997], ["S", 0.1534, 0.0069, 0.1217], ["W", 0.6542, 0.6732, 0.0608], ["S", 0.3217, 0.3403, 0.0], ["S", 0.3206, 0.3403, 0.122], ["W", 0.8209, 0.0068, 0.0609], ["S", 0.4883, 0.6737, 0.9997], ["S", 0.4881, 0.6736, 0.1219], ["W", 0.6546, 0.173, 0.061], ["S", 0.3215, 0.8411, 0.9998], ["S", 0.3198, 0.839, 0.1219], ["W", 0.821, 0.506, 0.06], ["S", 0.486, 0.1729, 0.0014], ["S", 0.4883, 0.1739, 0.1224], ["W", 0.9887, 0.8407, 0.0601], ["S", 0.6536, 0.5061, 0.9998], ["S", 0.6563, 0.5075, 0.1218], ["W", 0.9876, 0.3398, 0.0606], ["S", 0.6542, 0.0067, 0.9996], ["S", 0.6545, 0.0071, 0.1222], ["Ta", 0.5666, 0.1709, 0.439], ["O", 0.3176, 0.9215, 0.3301], ["O", 0.1036, 0.3514, 0.4344], ["Ta", 0.9193, 0.1463, 0.5978], ["Ta", 0.3358, 0.8076, 0.4977], ["O", 0.6508, 0.9357, 0.2842], ["O", 0.9841, 0.0158, 0.577], ["O", 0.9719, 0.4038, 0.3467], ["O", 0.2583, 0.8571, 0.5586], ["O", 0.3832, 0.7567, 0.7543], ["O", 0.9852, 0.4822, 0.5593], ["Ta", 0.2964, 0.348, 0.5846], ["O", 0.0798, 0.8254, 0.2235], ["Ta", 0.2012, 0.758, 0.3665], ["O", 0.6487, 0.3121, 0.4993], ["O", 0.8209, 0.6, 0.7744], ["Ta", 0.5756, 0.3256, 0.8522], ["Ta", 0.6973, 0.4352, 0.7434], ["Ta", 0.7815, 0.8865, 0.3196], ["O", 0.6959, 0.5078, 0.8696], ["O", 0.788, 0.7518, 0.6859], ["Ta", 0.2432, 0.1111, 0.6926], ["O", 0.9302, 0.447, 0.4571], ["Y", 0.581, 0.9343, 0.6281], ["Ta", 0.6473, 0.6097, 0.6367], ["O", 0.1086, 0.2873, 0.6126], ["Ta", 0.1751, 0.801, 0.6441], ["Ta", 0.9142, 0.4858, 0.2892], ["O", 0.6708, 0.8818, 0.7497], ["O", 0.2452, 0.0133, 0.6264], ["O", 0.778, 0.5186, 0.3129], ["Y", 0.7096, 0.1035, 0.7821], ["O", 0.5089, 0.3568, 0.7835], ["O", 0.472, 0.5062, 0.5964], ["O", 0.5187, 0.1149, 0.2716], ["O", 0.7814, 0.8537, 0.4817], ["O", 0.5276, 0.1046, 0.6015], ["Ta", 0.8563, 0.9308, 0.7165], ["O", 0.4848, 0.7729, 0.4589], ["O", 0.9554, 0.758, 0.8721], ["O", 0.6582, 0.6858, 0.3304], ["Ta", 0.4039, 0.9442, 0.7368], ["O", 0.1533, 0.2859, 0.3295], ["Ta", 0.4032, 0.1301, 0.3274], ["O", 0.3082, 0.2753, 0.6558], ["Ta", 0.7827, 0.4794, 0.4665], ["Ta", 0.0537, 0.4127, 0.5053], ["O", 0.9499, 0.229, 0.5263], ["O", 0.8445, 0.1002, 0.3454], ["O", 0.8121, 0.016, 0.6569], ["O", 0.355, 0.8282, 0.6528], ["O", 0.8046, 0.3964, 0.6972], ["Ta", 0.9225, 0.8331, 0.5535], ["O", 0.4756, 0.48, 0.404], ["O", 0.6704, 0.0691, 0.4568], ["Ta", 0.6551, 0.9172, 0.4964], ["Ta", 0.3142, 0.3332, 0.8037], ["O", 0.4023, 0.1417, 0.4039], ["O", 0.0394, 0.7558, 0.4017], ["O", 0.8574, 0.6518, 0.5045], ["O", 0.7384, 0.0145, 0.5605], ["O", 0.2358, 0.1101, 0.3031], ["Ta", 0.6764, 0.1142, 0.3005], ["O", 0.7165, 0.7823, 0.8848], ["Ta", 0.5064, 0.6887, 0.745], ["Ta", 0.7878, 0.7056, 0.835], ["O", 0.8317, 0.0953, 0.8526], ["O", 0.614, 0.6542, 0.7957], ["O", 0.5809, 0.0291, 0.7059], ["O", 0.7349, 0.7473, 0.5819], ["O", 0.0699, 0.0337, 0.8769], ["O", 0.6661, 0.366, 0.4064], ["O", 0.2703, 0.6365, 0.3743], ["O", 0.406, 0.121, 0.719], ["O", 0.2912, 0.8516, 0.4338], ["O", 0.3565, 0.4926, 0.7649], ["O", 0.3406, 0.2217, 0.5517], ["O", 0.8119, 0.2801, 0.2689], ["O", 0.5313, 0.6903, 0.6714], ["O", 0.0411, 0.9094, 0.4903], ["O", 0.9206, 0.1217, 0.7554], ["O", 0.042, 0.0038, 0.692], ["O", 0.0116, 0.7804, 0.601], ["O", 0.8972, 0.9081, 0.382], ["Ta", 0.9826, 0.0976, 0.8242], ["O", 0.4802, 0.0081, 0.8015], ["O", 0.8922, 0.9001, 0.2689], ["O", 0.5964, 0.2018, 0.8975], ["O", 0.2159, 0.1713, 0.7642], ["O", 0.6068, 0.1273, 0.3665], ["Ta", 0.3754, 0.0682, 0.5652], ["O", 0.7614, 0.6126, 0.4165], ["O", 0.6963, 0.3023, 0.7979], ["O", 0.5024, 0.3336, 0.3217], ["Ta", 0.6171, 0.5046, 0.3588], ["O", 0.3919, 0.3009, 0.8684], ["O", 0.0762, 0.6564, 0.3098], ["O", 0.2125, 0.6161, 0.4922], ["O", 0.4926, 0.8445, 0.5472], ["Ta", 0.0142, 0.2707, 0.368], ["O", 0.2382, 0.4162, 0.5258], ["O", 0.1382, 0.2886, 0.8351], ["O", 0.8439, 0.2651, 0.6204], ["O", 0.4376, 0.0479, 0.4964], ["O", 0.7553, 0.5142, 0.6109], ["O", 0.0573, 0.6025, 0.6549], ["O", 0.5959, 0.4756, 0.693], ["O", 0.953, 0.5411, 0.2186], ["O", 0.192, 0.8722, 0.7127], ["Ta", 0.8852, 0.4552, 0.6262], ["Ta", 0.9191, 0.8043, 0.4349], ["Y", 0.3367, 0.5451, 0.4325], ["O", 0.8993, 0.8941, 0.7935], ["H", 0.2027, 0.1792, 0.3077], ["H", 0.1457, 0.849, 0.2519], ["H", 0.0151, 0.856, 0.236], ["H", 0.0028, 0.6456, 0.2151], ["H", 0.023, 0.8579, 0.8784], ["H", 0.1509, 0.1002, 0.8967], ["H", 0.5595, 0.1022, 0.9011], ["H", 0.7657, 0.8272, 0.9167]]}, "structure_after_r2scan": {"lattice_angstrom": [[10.97, 0.0, 0.0], [-5.485, 9.5, 0.0], [0.0, 0.0, 25.58]], "sites_fractional": [["W", 0.1442, 0.6807, 0.0617], ["S", 0.8104, 0.3465, 0.0004], ["S", 0.8109, 0.348, 0.1232], ["W", 0.3106, 0.0139, 0.063], ["S", 0.9778, 0.6808, 0.9999], ["S", 0.9762, 0.681, 0.1215], ["W", 0.1445, 0.1814, 0.0622], ["S", 0.8114, 0.8488, 0.0014], ["S", 0.8118, 0.8478, 0.1233], ["W", 0.3111, 0.5144, 0.0621], ["S", 0.9778, 0.1811, 0.0007], ["S", 0.9778, 0.1816, 0.1235], ["W", 0.4777, 0.8476, 0.0624], ["S", 0.1446, 0.5141, 0.0005], ["S", 0.1442, 0.5144, 0.1233], ["W", 0.4773, 0.3478, 0.0626], ["S", 0.1463, 0.0154, 0.0009], ["S", 0.1433, 0.0145, 0.1235], ["W", 0.6442, 0.6806, 0.0621], ["S", 0.3113, 0.3479, 0.0009], ["S", 0.3106, 0.3479, 0.1238], ["W", 0.8111, 0.0152, 0.0623], ["S", 0.4778, 0.6813, 0.0008], ["S", 0.478, 0.6807, 0.1236], ["W", 0.6442, 0.181, 0.0623], ["S", 0.3117, 0.8484, 0.001], ["S", 0.3103, 0.8463, 0.1239], ["W", 0.8105, 0.5136, 0.0613], ["S", 0.4757, 0.1803, 0.0021], ["S", 0.4778, 0.1811, 0.1242], ["W", 0.9784, 0.8483, 0.0615], ["S", 0.6429, 0.5134, 0.0005], ["S", 0.6454, 0.5146, 0.1235], ["W", 0.9776, 0.3478, 0.0619], ["S", 0.6438, 0.0143, 0.0009], ["S", 0.6445, 0.0146, 0.1238], ["Ta", 0.5688, 0.1648, 0.4398], ["O", 0.3286, 0.9157, 0.3299], ["O", 0.1071, 0.3481, 0.4345], ["Ta", 0.9219, 0.148, 0.5979], ["Ta", 0.3411, 0.8058, 0.499], ["O", 0.6567, 0.9298, 0.2852], ["O", 0.987, 0.0174, 0.5766], ["O", 0.9888, 0.3974, 0.3431], ["O", 0.2591, 0.8551, 0.5589], ["O", 0.3845, 0.7544, 0.7533], ["O", 0.9671, 0.4756, 0.5524], ["Ta", 0.2979, 0.3481, 0.5836], ["O", 0.0855, 0.8242, 0.2248], ["Ta", 0.213, 0.7539, 0.3672], ["O", 0.6554, 0.3052, 0.4998], ["O", 0.8199, 0.5967, 0.7713], ["Ta", 0.5752, 0.3238, 0.8508], ["Ta", 0.6947, 0.4316, 0.7413], ["Ta", 0.788, 0.881, 0.3198], ["O", 0.7, 0.5062, 0.8678], ["O", 0.7875, 0.7536, 0.6836], ["Ta", 0.2426, 0.1106, 0.692], ["O", 0.9352, 0.4432, 0.4515], ["Y", 0.5848, 0.9374, 0.629], ["Ta", 0.6478, 0.612, 0.6354], ["O", 0.1107, 0.2911, 0.612], ["Ta", 0.1754, 0.7998, 0.6426], ["Ta", 0.9217, 0.4805, 0.289], ["O", 0.6695, 0.8806, 0.7477], ["O", 0.2441, 0.0109, 0.6255], ["O", 0.7821, 0.5066, 0.3144], ["Y", 0.7055, 0.0997, 0.7834], ["O", 0.5073, 0.3525, 0.782], ["O", 0.4717, 0.5073, 0.5948], ["O", 0.5259, 0.1118, 0.2716], ["O", 0.7905, 0.8546, 0.4821], ["O", 0.5285, 0.107, 0.6022], ["Ta", 0.8568, 0.9309, 0.7169], ["O", 0.4887, 0.7621, 0.4627], ["O", 0.9628, 0.757, 0.8663], ["O", 0.6663, 0.68, 0.3311], ["Ta", 0.4016, 0.9404, 0.7354], ["O", 0.1594, 0.2692, 0.3309], ["Ta", 0.4112, 0.1251, 0.3274], ["O", 0.3079, 0.2739, 0.6542], ["Ta", 0.7903, 0.4754, 0.4681], ["Ta", 0.0545, 0.4105, 0.5027], ["O", 0.9533, 0.2287, 0.5258], ["O", 0.8482, 0.094, 0.3462], ["O", 0.8153, 0.0203, 0.6572], ["O", 0.3578, 0.8322, 0.6531], ["O", 0.8015, 0.3979, 0.6932], ["Ta", 0.9241, 0.835, 0.5526], ["O", 0.4889, 0.4826, 0.4072], ["O", 0.6702, 0.059, 0.4568], ["Ta", 0.6597, 0.9118, 0.4978], ["Ta", 0.3139, 0.3337, 0.8034], ["O", 0.4051, 0.1344, 0.4044], ["O", 0.0578, 0.7599, 0.4048], ["O", 0.8636, 0.6532, 0.504], ["O", 0.7413, 0.0146, 0.5609], ["O", 0.2443, 0.1023, 0.3017], ["Ta", 0.6825, 0.1092, 0.3008], ["O", 0.721, 0.7763, 0.8843], ["Ta", 0.5068, 0.6862, 0.7432], ["Ta", 0.7896, 0.6998, 0.8336], ["O", 0.8296, 0.0925, 0.8527], ["O", 0.6178, 0.6566, 0.7938], ["O", 0.5819, 0.03, 0.7066], ["O", 0.7339, 0.7486, 0.5796], ["O", 0.0708, 0.0278, 0.874], ["O", 0.6671, 0.3616, 0.4088], ["O", 0.2789, 0.63, 0.3759], ["O", 0.4058, 0.1172, 0.7163], ["O", 0.3121, 0.853, 0.4329], ["O", 0.3568, 0.4922, 0.7639], ["O", 0.3435, 0.2226, 0.5508], ["O", 0.8183, 0.2738, 0.269], ["O", 0.5311, 0.693, 0.669], ["O", 0.0482, 0.9101, 0.4913], ["O", 0.918, 0.1204, 0.7554], ["O", 0.0422, 0.0022, 0.6914], ["O", 0.0097, 0.7802, 0.6014], ["O", 0.9058, 0.9043, 0.3823], ["Ta", 0.981, 0.0963, 0.8241], ["O", 0.4745, 0.0041, 0.8005], ["O", 0.8999, 0.8961, 0.2695], ["O", 0.5903, 0.1961, 0.8953], ["O", 0.2193, 0.1724, 0.7627], ["O", 0.6148, 0.1283, 0.3667], ["Ta", 0.3765, 0.0684, 0.5656], ["O", 0.7761, 0.6087, 0.416], ["O", 0.6953, 0.2999, 0.7958], ["O", 0.5051, 0.3291, 0.324], ["Ta", 0.6251, 0.4997, 0.36], ["O", 0.3951, 0.3073, 0.8673], ["O", 0.0779, 0.6512, 0.3141], ["O", 0.2111, 0.6155, 0.4938], ["O", 0.4961, 0.8452, 0.5485], ["Ta", 0.0213, 0.2615, 0.368], ["O", 0.24, 0.4152, 0.5239], ["O", 0.136, 0.2863, 0.8338], ["O", 0.8449, 0.2669, 0.6178], ["O", 0.4399, 0.0443, 0.4976], ["O", 0.7509, 0.514, 0.6087], ["O", 0.0605, 0.5978, 0.649], ["O", 0.5942, 0.4794, 0.6923], ["O", 0.966, 0.5454, 0.2203], ["O", 0.1894, 0.8679, 0.7116], ["Ta", 0.8829, 0.4557, 0.6225], ["Ta", 0.9302, 0.8013, 0.435], ["Y", 0.3436, 0.5384, 0.4355], ["O", 0.8994, 0.8938, 0.7917], ["H", 0.2082, 0.1692, 0.3084], ["H", 0.1602, 0.8636, 0.2504], ["H", 0.0186, 0.8524, 0.2372], ["H", 0.0141, 0.6509, 0.2174], ["H", 0.0302, 0.8565, 0.8738], ["H", 0.136, 0.0878, 0.9004], ["H", 0.555, 0.0977, 0.9016], ["H", 0.7665, 0.8165, 0.9174]]}, "definitions": "The barrier for holes is the channel's valence edge less the insulator's, and that for electrons is the insulator's conduction edge less the channel's. By our own rule, the glass's valence edge passes over one filled level for every 20 anions, which in oxides usually puts it 0.2 to 0.7 eV under the highest, and with nitrogen can put it further. Its conduction edge passes over up to as many empty levels that are spread over fewer than ten atoms.", "run_times": ["r²SCAN and HSE06 on the channel in our DFT code, 2 runs (3 to 12 atoms): 22 to 28 s each on 16 vCPUs (AMD EPYC, Intel Xeon).", "melt, quench and vibrations of the glass with PET-MAD, 6 runs (102 atoms): 2,096 to 2,597 s each on 4 vCPUs (AMD EPYC).", "r²SCAN relaxation of the glass in our DFT code, 6 runs (102 atoms): 348 to 755 s each on 16 vCPUs (AMD EPYC).", "levels of the glass in our DFT code, once with HSE06 and twice with dielectric-dependent PBE0, 6 runs (102 atoms): 241 to 563 s each on 16 vCPUs (AMD EPYC).", "melt and quench of the film with PET-MAD, 16 runs (121 atoms): 1,140 to 2,093 s each on 4 vCPUs (AMD EPYC, Intel Xeon).", "relaxation of the sheet on the film with PET-MAD and D3, 16 runs (157 atoms): 261 to 845 s each on 4 vCPUs (AMD EPYC, Intel Xeon).", "r²SCAN+rVV10 relaxation of the stack in our DFT code, 16 runs (157 atoms): 61 to 223 s each on 16 vCPUs (AMD EPYC, Intel Xeon)."]}